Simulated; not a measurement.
{"formula": "GaTe", "space_group": "Fm-3m", "property": "optical response and colour of a metal", "method": {"name": "r²SCAN", "program": "dft", "known_error": "In our tests on 21 metals, its reflectance near 633 nm missed the measured one by 4 percentage points in the median, but by 19 to 28 in copper, TiN and AuAl₂, and in an earlier test by 38 in VN."}, "notes": ["The spectrum is that of independent particles, without local fields or spin–orbit coupling. The free electrons' damping isn't calculated, but taken as 0.1 eV. The transitions between bands are smeared by 0.1 eV, and their lifetimes, which would smooth peaks and dips, are left out.", "A reflectance is a flat surface's at normal incidence, and the colour is that of its mirror reflection in daylight. They and ε are means over polarisations. The film is free-standing and has that mean ε, and the sunlight is AM1.5G. The sphere is far smaller than the wavelength, and a value for a range is a mean over photon energy.", "The lowest plasmon is taken as the first energy at which ε₁ rises through zero with an ε₂ under 2, or under 5 if that zero is sharp. The strongest peak of energy loss can lie far higher."], "caution": "The crystal's structure or ground state is in some doubt; see the notes after the results.", "structure": {"cell": {"a": 5.859}, "sites": [["Ga", "4a", 0, 0, 0], ["Te", "4b", 0.5, 0.5, 0.5]], "relaxed_in": "r²SCAN", "starting_structure": "a calculated one from the Materials Cloud three-dimensional crystals database, as copied in the data set Massive Atomic Diversity"}, "values": {"unscreened_plasma_energy_of_free_electrons_eV": 7.61, "lowest_plasmon_eV": 1.56, "interband_onset_eV": 1.38, "width_of_clear_window_above_plasmon_eV": 0.0, "reflectance_percent": {"450 nm": 55, "550 nm": 64, "633 nm": 51, "650 nm": 48}, "permittivity_at_633_nm": {"ε1": 17, "ε2": 23}, "interband_ε2": {"0.5 eV": 0.0, "0.75 eV": 0.0, "1 eV": 0.0, "1.25 eV": 0.13, "1.5 eV": 2.2, "2 eV": 26, "3 eV": 12, "5 eV": 4.5}, "colour_CIELAB": {"L*": 83, "a*": -12, "b*": 3, "C*": 12}, "sunlight_absorbed_by_an_opaque_piece_percent": 34, "daylight_through_a_10_nm_film_percent": 14, "absorption_of_a_small_sphere_in_water_um2_per_um3": {"400 to 700 nm": 14, "700 to 1350 nm": 9.9}, "mean_interband_ε2_from_800_to_2500_nm": 0.37}, "ground_state": {"method": "r²SCAN", "program": "dft", "energy_above_hull_meV_per_atom": 229, "magnetic_order": "none"}, "notes_on_the_results": {"notes": ["With the transitions between bands, the lowest plasmon lies at 1.56 eV, where the mean ε₁ rises through zero and ε₂, with the free electrons' part, is 4.3. With such a loss a zero counts only if its width is under a fifth of its energy, and this one's width is 0.18 eV, which depends on the assumed damping.", "Up to 8 eV, the mean ε₂ of the transitions between bands has local peaks of 35 at 2.2 eV, 17 at 3.6 eV, 6.5 at 5.6 eV and 5.8 at 6.8 eV. It first reaches 1 at 1.38 eV. It is over 1 at the plasmon, so no clear window, in which it would stay under 1, opens there.", "Between 0.5 and 5 eV, a small sphere of it in water absorbs with its most prominent peak at 1.49 eV, where its cross-section for each volume is 41 μm² per μm³ and ε is −3.4 + 3.9i. By 5 eV that cross-section has risen further, to 115. The sphere's plasmon needs ε₁ near −3.5 and a small ε₂.", "The remaining notes are on the crystal's structure and ground state.", "The crystal lies 229 meV per atom above another structure of this formula, a measured one (COD 2107252) in space group C2/m."]}, "run_times": {"this_property": ["r²SCAN single point with independent-particle optics (2 atoms, 11×11×11 k-mesh, 15 empty bands): 19 s on 4 vCPUs (AMD EPYC)."]}}